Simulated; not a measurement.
{"what": "The passage of one Pb atom through monolayer 1T-PtSe₂ with one Se vacancy in the upper face.", "series": ["Metals through monolayer 1T-PtSe₂ with one Se vacancy in the upper face (the metal changes)", "Pb through openings in monolayer 1T-PtSe₂ (the opening changes)", "Pb through sheets with one chalcogen vacancy in the upper face (the sheet changes)"], "method": "Plane-wave PAW DFT in our DFT code, with a smooth cutoff about 570 eV, Gaussian smearing of 0.01 eV, a dipole correction and a search for lower electronic states at each minimum and top. Structures, and every value that names no other method, are from r²SCAN+rVV10 on Γ alone, at its own lattice constant. The values of HSE06+rVV10, rev-vdW-DF2, RPBE are single points at those structures, and not their own minima or saddles. HSE06's rVV10 has our DFT code's own fitted damping. RPBE has no dispersion. Each value under energies includes the change that r²SCAN+rVV10 gave on a Γ-centred 3×3 k-mesh. The periodic cell is neutral, with one guest, and the sheet free-standing, with no substrate, metal film or field. Energies are static, with no zero-point or thermal terms, and with collinear spin and no spin–orbit coupling.", "search": "The learned potential PET-MAD-S 1.6 proposed the structures: it dropped the atom on up to ten spots of each face (or of one, where they're alike) and put it at 16 random places in the sheet, all within 2.7 Å of the defect's middle, and relaxed 14 ways through, of which 1 had its minima relaxed in DFT. The minima and tops given here were then relaxed in r²SCAN+rVV10, with every atom free and the cell fixed, the tops by a climbing elastic band. The atom was also dropped into the widest channel in r²SCAN+rVV10 itself. The path is the lowest over all those hops, which may be joined through copies by symmetry. Hops that looked far lower than the highest weren't climbed. No path was tried on which the atom stays behind in place of one of the sheet's, so a lower route may exist.", "lab_check": "The barriers are unchecked, as we found no measured one for a metal's passage through a known opening. Against related measurements, mostly on supported sheets or bulk crystals, r²SCAN+rVV10 missed two of our marks. Taking a top under the free atom's energy plus 0.3 eV as passable, it gave 4 of 5 reported outcomes (3 of them inferred with DFT's help), but not the only one that was blocked, Au at bilayer silica. For K on graphene it gave a binding 46% (0.46 eV) stronger, and a height just over 7% lower, than those on graphite, against marks of 25% and 7%. It met our marks on 6 bond lengths in graphene's holes (1.2% off on average; 4 are EXAFS fits of N-doped carbon powders) and on adatoms' sites and magnetism (5 of 6 right, but not Co's site).", "known_errors": "The search can miss a lower path or minimum. A second one, with other random starts and twice the effort, moved 5 of 58 random cases' barriers by over 0.1 eV: one down by 0.4 eV (53%), and four up by 8 to 14%. Another learned potential led DFT to a barrier over 0.1 eV lower in 2 of 27 (by 4 to 5%), and to such a deeper minimum in 1 of 28 (by 7% of its binding). Cells about twice as large moved 10 barriers by 0.05 eV on average (1.5% of their mean, but 45% of the smallest), and their binding energies by up to 7%, though the cases that depend most on the k-mesh weren't among them. In 4 cases VASP, on the same structures, differed by up to 0.02 eV in the barrier (at most 8%) and up to 0.13 eV in the binding energy (29% of that one).", "definitions": "A minimum counts if the guest has pulled none of the sheet's atoms from its place and lies within 3.5 Å of the defect's axis, or else only where no other was found. A landing is the lowest such one that an atom dropped from that side relaxed into, which can lie within the sheet, or at which the proposed paths stopped at over 1.8 Å from the middle on that side, if the way from there has the same top. A barrier is the path's top over that landing, so it leaves out the energy to get away again afterwards. The binding energy is the free atom's and the empty sheet's, less that of the deepest minimum that counts, which needn't lie on the path. A height is over the sheet's middle plane, as that lies about the atom. The solid metal is fcc Pb.", "doubts": ["Some of these results are doubtful; see the notes after them."], "empty_sheet": {"cell": "Pt16Se31", "unstrained_lattice_constant_A": 3.684, "faces_are_alike": false, "widest_straight_channel_radius_to_the_nuclei_A": 2.09, "cell_moment_muB": {"r²SCAN+rVV10": 0.0, "HSE06+rVV10": 0.0, "rev-vdW-DF2": 0.0, "RPBE": 0.0}, "highest_filled_and_lowest_empty_level_from_the_upper_vacuum_eV": {"r²SCAN+rVV10": [-5.75, -4.65], "HSE06+rVV10": [-5.93, -4.52]}, "about": "This is the lowest form that was found from starts near the plain cut. One whose atoms have hopped to other sites could be lower.", "largest_move_as_the_opening_relaxed_A": 0.09}, "free_atom_moment_muB": {"r²SCAN+rVV10": 2.0, "HSE06+rVV10": 2.0, "rev-vdW-DF2": 2.0, "RPBE": 2.0}, "outcome": "In r²SCAN+rVV10 the cell's moment is 2 μB at the upper landing and 0 at the top, so the barrier assumes that the spin changes freely on the way.", "energies": {"barrier_from_above_eV": {"r²SCAN+rVV10": 2.94, "HSE06+rVV10": 3.02, "rev-vdW-DF2": 2.64, "RPBE": 2.53}, "barrier_from_below_eV": {"r²SCAN+rVV10": 1.92, "HSE06+rVV10": 2.12, "rev-vdW-DF2": 1.77, "RPBE": 1.84}, "binding_energy_eV": {"r²SCAN+rVV10": 3.9, "HSE06+rVV10": 4.08, "rev-vdW-DF2": 3.67, "RPBE": 2.76}, "top_over_the_free_atom_eV": {"r²SCAN+rVV10": -0.96, "HSE06+rVV10": -1.07, "rev-vdW-DF2": -1.03, "RPBE": -0.23}, "deepest_minimum_over_the_solid_metal_eV": {"r²SCAN+rVV10": -0.79}, "top_over_the_solid_metal_eV": {"r²SCAN+rVV10": 2.15}, "deepest_minimum_over_an_adatom_on_the_perfect_sheet_eV": {"r²SCAN+rVV10": -2.36, "HSE06+rVV10": -2.53, "rev-vdW-DF2": -2.01, "RPBE": -1.75}, "top_over_an_adatom_on_the_perfect_sheet_eV": {"r²SCAN+rVV10": 0.58, "HSE06+rVV10": 0.49, "rev-vdW-DF2": 0.63, "RPBE": 0.77}}, "rates": {"about": "log₁₀ of the passages a second of an atom at the upper landing, by Arrhenius's law with an assumed, and not calculated, attempt frequency of 10¹³ per second. It leaves out getting away on the far side, and the atom's leaving by easier ways.", "at_100_C": {"r²SCAN+rVV10": -26.7, "HSE06+rVV10": -27.8, "rev-vdW-DF2": -22.7, "RPBE": -21.2, "spread_in_decades": 6.6}, "at_400_C": {"r²SCAN+rVV10": -9.0, "HSE06+rVV10": -9.6, "rev-vdW-DF2": -6.8, "RPBE": -5.9, "spread_in_decades": 3.7}}, "landing_from_above": {"nearest_neighbours_A": {"Pt": [2.83, 2.83, 2.83]}, "guest_hirshfeld_moment_muB": 0.14, "guest_bader_charge_e": 0.78, "largest_move_of_a_sheet_atom_A": 0.15, "cell_moment_muB": {"r²SCAN+rVV10": 2.0, "HSE06+rVV10": 2.0, "rev-vdW-DF2": 2.0, "RPBE": 2.0}, "highest_filled_and_lowest_empty_level_from_the_upper_vacuum_eV": {"r²SCAN+rVV10": [-5.31, -4.8], "HSE06+rVV10": [-5.61, -4.71]}}, "landing_from_below": {"nearest_neighbours_A": {"Se": [2.76, 2.87, 2.87], "Pt": [2.88]}, "guest_hirshfeld_moment_muB": 0.0, "guest_bader_charge_e": 0.86, "sheet_bonds_opened": ["Pt–Se from 2.52 to 3.49 Å"], "largest_move_of_a_sheet_atom_A": 0.84, "cell_moment_muB": {"r²SCAN+rVV10": 0.0, "HSE06+rVV10": 0.0, "rev-vdW-DF2": 0.0, "RPBE": 0.0}, "highest_filled_and_lowest_empty_level_from_the_upper_vacuum_eV": {"r²SCAN+rVV10": [-5.37, -4.77], "HSE06+rVV10": [-5.67, -4.61]}}, "structures": {"about": "Cartesian positions in Å, from r²SCAN+rVV10, of the guest and of 24 of the sheet's atoms about its way.", "cell": [[14.737, 0.0, 0.0], [-7.368, 12.763, 0.0], [0.0, 0.0, 17.0]], "empty": ["Pt -1.81 1.04 -0.08", "Se -1.84 -1.06 -1.37", "Pt -3.67 4.24 0.03", "Se -1.80 3.12 1.31", "Se -3.71 2.14 -1.32", "Pt 0.00 -2.09 -0.08", "Se 1.81 -3.12 1.31", "Se 0.00 -4.29 -1.31", "Pt 1.81 1.04 -0.08", "Se 3.61 0.00 1.31", "Se 1.84 -1.06 -1.37", "Pt 0.00 4.24 -0.02", "Se 1.80 3.13 1.31", "Se 0.00 2.12 -1.37", "Se -1.85 5.31 -1.32", "Pt 3.67 -2.12 -0.02", "Se 3.71 2.14 -1.32", "Se 1.85 5.31 -1.32", "Pt -5.50 1.06 0.03", "Se -3.61 0.00 1.31", "Se -5.52 -1.05 -1.32", "Se -5.51 3.18 1.37", "Pt -3.67 -2.12 -0.02", "Se -1.81 -3.12 1.31"], "landing_from_above": ["Pb 0.00 0.00 1.90", "Pt -1.83 1.06 0.01", "Se -1.82 -1.05 -1.30", "Pt -3.69 4.25 0.00", "Se -1.83 3.18 1.33", "Se -3.82 2.20 -1.41", "Pt 0.00 -2.11 0.01", "Se 1.84 -3.18 1.33", "Se 0.00 -4.41 -1.41", "Pt 1.83 1.06 0.01", "Se 3.67 0.00 1.33", "Se 1.82 -1.05 -1.30", "Pt 0.00 4.25 0.00", "Se 1.83 3.18 1.33", "Se 0.00 2.10 -1.30", "Se -1.84 5.31 -1.32", "Pt 3.68 -2.12 0.00", "Se 3.82 2.20 -1.40", "Se 1.84 5.31 -1.32", "Pt -5.52 1.07 0.00", "Se -3.67 0.00 1.33", "Se -5.52 -1.06 -1.32", "Se -5.53 3.19 1.34", "Pt -3.68 -2.12 0.00", "Se -1.84 -3.18 1.33"], "landing_from_below": ["Pb -2.11 1.22 -2.89", "Pt -1.68 0.97 -0.06", "Se -1.79 -1.17 -1.34", "Pt -3.72 4.26 -0.11", "Se -1.88 3.08 1.18", "Se -4.31 2.49 -1.80", "Pt 0.07 -2.13 -0.01", "Se 1.84 -3.14 1.38", "Se 0.02 -4.36 -1.30", "Pt 1.88 1.01 -0.01", "Se 3.63 -0.02 1.38", "Se 1.88 -1.09 -1.28", "Pt -0.01 4.25 0.00", "Se 1.81 3.12 1.35", "Se 0.12 2.14 -1.34", "Se -1.82 5.32 -1.36", "Pt 3.71 -2.14 0.05", "Se 3.79 2.16 -1.30", "Se 1.86 5.31 -1.28", "Pt -5.55 1.09 -0.11", "Se -3.60 0.09 1.18", "Se -5.52 -1.08 -1.36", "Se -5.52 3.19 1.26", "Pt -3.68 -2.12 0.00", "Se -1.80 -3.12 1.35"]}, "notes_on_the_results": {"doubts": ["The finer k-mesh moved r²SCAN+rVV10's binding energy from 3.62 to 3.90 eV, so it probably depends on the cell's size too.", "The finer k-mesh moved r²SCAN+rVV10's barrier from 2.60 to 2.94 eV, so it probably depends on the cell's size too."]}, "run_times": ["relaxation with r²SCAN+rVV10 in our DFT code (3 atoms): 9 s on 8 vCPUs (AMD EPYC).", "starting structures, relaxed by the learned potential PET-MAD-S 1.6 (47 atoms): 26 s on 4 vCPUs (AMD EPYC).", "r²SCAN+rVV10 relaxations in our DFT code, with searches for lower electronic states, 20 runs (47 to 48 atoms): 102 to 1,662 s each on 16 vCPUs (AMD EPYC, Intel Xeon).", "a search for resting places and paths, by the learned potential PET-MAD-S 1.6 (48 atoms): 391 s on 8 vCPUs (Intel Xeon).", "r²SCAN+rVV10 climbing elastic band in our DFT code, with a search for lower electronic states at its top, 2 runs (48 atoms): 1,436 to 7,028 s each on 16 vCPUs (Intel Xeon).", "single points in our DFT code, with searches for lower electronic states, by r²SCAN+rVV10, rev-vdW-DF2, RPBE, 5 runs (1 to 48 atoms): 397 to 2,318 s each on 16 vCPUs (AMD EPYC, Intel Xeon).", "HSE06+rVV10 single point in our DFT code, started from r²SCAN+rVV10's, with searches for lower electronic states, 4 runs (1 to 48 atoms): 34 to 82 s each on one H100.", "single points in our DFT code, with searches for lower electronic states, by r²SCAN+rVV10 (47 atoms): 181 s on 16 vCPUs (AMD EPYC).", "HSE06+rVV10 single point in our DFT code, started from r²SCAN+rVV10's, with searches for lower electronic states (47 atoms): 42 s on one H200.", "r²SCAN+rVV10 relaxation of the solid metal in our DFT code (1 atoms): 24 s on 8 vCPUs (AMD EPYC 9755)."]}